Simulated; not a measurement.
{"formula": "MnFe2Cl6", "space_group": "Ibam", "property": "orbital make-up of the electronic states", "method": {"name": "r²SCAN+U+rVV10 (U = 1.7 eV on Mn and 2.5 eV on Fe), with Löwdin's projections of the states", "program": "our DFT code", "known_error": "In our tests on eleven compounds of Cr to Ni, VASP's U, which acts on other orbitals than our DFT code's, gave the d states 1 to 9 points more of the valence edge, in one made the lowest empty state another band's, and moved the d states' centre up by up to 0.4 eV and the anion's p down by up to 0.6 in the five where those were compared, while another choice of orbitals often changes a share by 10 to 60% of itself."}, "notes": ["Our DFT code projects the states on free atoms' orbitals, made orthogonal by Löwdin's method, and our own script averages over energy, so counts and shares are approximate.", "A shell's centre is the mean energy of the middle 80% of its filled states, over all its element's atoms, and its marks are the means around their 10% and 90% points. Its count includes its share of the bonds, so a formally empty shell has one too.", "Energies are from the valence-band top, and states are counted down to −12 eV, or −17 for Cl 3p. A shell may have gaps between its marks, so its centre is a mean and needn't be a level. Weight in a distant band can pull a mark far out, and the centre too.", "The U lowers the filled states of the shell that it acts on and raises the empty ones, so these figures depend on its size.", "The shares of the highest filled and the lowest empty state are means over any states that are degenerate with them. Those within 0.3 eV can differ, since a flatter band nearby can outweigh that state.", "The rest of the states lies in shells that aren't named, such as most elements' outer s, or in no orbital, as between the atoms. Most metals' empty p shells aren't projected on, so their neighbours' counts and shares take in part of that weight.", "The remaining notes are on the crystal's structure and ground state.", "In our tests on five chlorides and bromides, the gap in r²SCAN with a U was up to 1.5 eV too narrow.", "r²SCAN+U+rVV10 can choose the wrong magnetic order, or give one to a crystal that really has none."], "caution": "The crystal's structure or ground state is in some doubt; see the notes after the results.", "structure": {"cell": {"a": 5.212, "b": 10.451, "c": 14.626}, "sites": [["Mn", "4a", 0, 0, 0.25], ["Fe", "8j", 0.2463, 0.1218, 0], ["Cl", "8j", 0.2562, 0.3764, 0], ["Cl", "16k", 0.2686, 0.132, 0.1592]], "relaxed_in": "r²SCAN+U+rVV10 (U = 1.7 eV on Mn and 2.5 eV on Fe)", "starting_structure": "a calculated one from the Alexandria database"}, "values": {"filled_shells": {"Mn 3d": {"electrons_per_atom": 5.2, "centre_eV": -2.59, "lower_mark_eV": -4.0, "upper_mark_eV": -0.6}, "Fe 3d": {"electrons_per_atom": 6.2, "centre_eV": -3.33, "lower_mark_eV": -5.1, "upper_mark_eV": -0.3}, "Cl 3p": {"electrons_per_atom": 5.6, "centre_eV": -2.33, "lower_mark_eV": -4.5, "upper_mark_eV": -0.8}}, "shares_within_0.3_eV_of_the_valence_band_top_percent": {"Fe 3d": 74, "Cl 3p": 22, "Mn 3d": 3, "the rest": 1}, "shares_within_0.3_eV_of_the_conduction_band_bottom_percent": {"Fe 3d": 84, "Cl 3p": 7, "the rest": 9}, "shares_of_the_highest_filled_state_percent": {"Fe 3d": 89, "Cl 3p": 10, "the rest": 1}, "shares_of_the_lowest_empty_state_percent": {"Fe 3d": 67, "Cl 3p": 8, "Mn 3d": 3, "the rest": 23}}, "ground_state": {"method": "r²SCAN+U+rVV10", "program": "our DFT code", "energy_above_hull_meV_per_atom": 86, "magnetic_order": "antiferromagnetic"}, "notes_on_the_results": {"notes": ["The remaining notes are on the crystal's structure and ground state.", "The crystal's relaxation moved far from the starting structure.", "The electrons with a U may settle in several states, and this is the lowest that a search found in this cell."]}, "run_times": {"this_property": ["Our DFT code, r²SCAN+U+rVV10 single point with density of states (36 atoms, 3×3×3 k-mesh, 294-point k-mesh for the density of states, spin-polarised): 7.8 min on 16 vCPUs (Intel Xeon)."]}}